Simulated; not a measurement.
{"formula": "NaPt2Se3", "space_group": "P-3m1", "property": "Bader charges", "method": {"name": "r²SCAN, with Bader's analysis of the density", "program": "our DFT code", "known_error": "In our tests on over 100 crystals, our DFT code's and VASP's mean charges of an element differed by 0.01 e in the median, and by about 0.3 e at most, in perchlorates, where our DFT code's match a calculation with all the electrons."}, "notes": ["Sites are numbered by element in the order of the structure's list, and are given only where an element's atoms differ by 0.05 e or more.", "A Bader charge is not an oxidation state: in a salt it's usually smaller, and in an alloy it also counts how the atoms share the space.", "Our own script averages the atoms' charges, and gives any maximum of the density on a bond between two like atoms of a non-metal or metalloid to those atoms.", "The values leave out spin–orbit coupling.", "The remaining notes are on the crystal's structure and ground state.", "With spin–orbit coupling a gap in r²SCAN is usually too narrow, so it needn't be nearer the real one than the gap without."], "values": {"mean_charges_e": {"Na": 0.86, "Pt": -0.05, "Se": -0.25}, "charges_of_unlike_sites_e": {"Pt1": 0.22, "Pt2": -0.14}, "mean_basin_volumes_Å3": {"Na": 10.5, "Pt": 22.7, "Se": 27.3}}, "structure": {"cell": {"a": 7.434, "c": 5.765}, "sites": [["Na", "2d", "1/3", "2/3", 0.3711], ["Pt", "1a", 0, 0, 0], ["Pt", "3e", 0.5, 0, 0], ["Se", "6i", 0.1711, 0.8289, 0.7845]], "relaxed_in": "r²SCAN", "starting_structure": "a calculated one from the Alexandria database"}, "ground_state": {"method": "r²SCAN", "program": "our DFT code", "energy_above_hull_meV_per_atom": 0, "magnetic_order": "none"}, "notes_on_the_results": {"notes": ["The remaining notes are on the crystal's structure and ground state.", "At its size, the gap in r²SCAN is typically 20 to 40% too narrow, by our tests, and can be under half the real one."]}, "run_times": {"this_property": ["Our DFT code, r²SCAN single point with Bader charges (12 atoms, 175 k-points): 35 s on 4 vCPUs (Intel Xeon)."]}}